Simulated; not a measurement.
{"formula": "LaMgIn2Al", "space_group": "I-4m2", "property": "plasma frequency and Fermi velocity", "method": {"name": "r²SCAN", "program": "The DFT code and BoltzTraP2 26.3.1", "known_error": "In our tests on 28 metals, its plasma frequencies missed the measured ones by 13% in the median and were mostly too high, most of all in the magnets Fe and FeSn, at 1.7 and 2.6 times the measured."}, "notes": ["BoltzTraP2 interpolated the bands from 990 irreducible k-points. The sums over the Fermi surface are at 300 K, without spin–orbit coupling. The plasma frequency is Drude's, unscreened. All electrons are taken to have one mean free path λ, which isn't calculated. Correlations that make electrons heavier are left out."], "structure": {"cell": {"a": 4.561, "c": 12.113}, "sites": [["La", "2a", 0, 0, 0], ["Mg", "2c", 0, 0.5, 0.25], ["In", "4e", 0, 0, 0.3858], ["Al", "2d", 0, 0.5, 0.75]], "relaxed_in": "r²SCAN", "starting_structure": "a calculated one from the Alexandria database"}, "values": {"plasma_frequency_eV": 3.34, "rms_fermi_velocity_1e5_m_per_s": 4.31, "resistivity_times_mean_free_path_1e-16_ohm_m2": 21.5, "lowest_plasma_frequency_eV": 3.15, "highest_plasma_frequency_eV": 3.7, "resistivity_times_mean_free_path_along_best_axis_1e-16_ohm_m2": 16.7, "resistivity_times_mean_free_path_along_worst_axis_1e-16_ohm_m2": 25.0}, "ground_state": {"method": "r²SCAN", "program": "dft", "energy_above_hull_meV_per_atom": 47, "magnetic_order": "none"}, "notes_on_the_results": {"notes": ["The plasma frequency is 3.15 eV in the ab plane and 3.70 along c, with a root mean square of 3.34. On their own k-mesh, these sums have 0.58 states per eV and atom at the Fermi level.", "The resistivity times λ is 25.0 × 10⁻¹⁶ Ω m² in the ab plane and 16.7 along c, with a harmonic mean of 21.5."]}, "run_times": {"this_property": ["r²SCAN single point with band energies, 5 runs (5 atoms, 400 k-points): from 22 s (bands at 65 k-points) to 46 s (bands at 320 k-points) on 4 vCPUs (Intel Xeon), summing to 3.0 min.", "r²SCAN single point with band energies, 2 runs (5 atoms, 400 k-points): 16 s (bands at 387 k-points) and 17 s (bands at 990 k-points) on 16 vCPUs (Intel Xeon).", "BoltzTraP2, band interpolation and Boltzmann transport, 4 runs (5 atoms, 4 bands): from 6 s (65 irreducible k-points) to 14 s (990 irreducible k-points) on 4 vCPUs (AMD EPYC), summing to 35 s.", "Together these used 23 vCPU-minutes."]}}